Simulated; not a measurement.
{"formula": "CuGa3As2Te2", "space_group": "P-4m2", "property": "surface energy and band edges", "of": {"face": "(1 0 1)", "terminations": ["Te, with Ga at 0.54 Å beneath it as cut", "Ga, with As at 0.46 Å and Ga at 1.03 Å beneath it as cut"]}, "method": {"name": "r²SCAN+rVV10 on a slab", "program": "dft"}, "notes": ["The cut breaks 3.9 Ga–As (2.47 Å), 2.0 Cu–Te (2.53 Å) and 2.0 Ga–Te (2.62 Å) bonds per nm², for the two new faces together.", "The slab's two sides differ, so its energy and stress are their means, and any pair of numbers is in the order of the terminations.", "The slab is bare and stoichiometric. A learned potential (PET-OMat) chose its cut.", "The values leave out spin–orbit coupling.", "The remaining notes are on the crystal's structure and ground state.", "r²SCAN+rVV10 puts Cu's and Ag's filled d levels too high, so such a compound's gap is typically 0.6 to 1.1 eV too narrow, and can close.", "With spin–orbit coupling a gap in r²SCAN+rVV10 is usually too narrow, so it needn't be nearer the real one than the gap without."], "caution": "Some of these results are doubtful; see the notes after them.", "values": {"mean_surface_energy_J_per_m2": null, "ionisation_energy_eV": null, "electron_affinity_eV": null}, "structure": {"cell": {"a": 4.098, "c": 11.733}, "sites": [["Cu", "1a", 0, 0, 0], ["Ga", "1d", 0, 0, 0.5], ["Ga", "2f", 0.5, 0.5, 0.2653], ["As", "2g", 0, 0.5, 0.3822], ["Te", "2g", 0, 0.5, 0.8742]], "relaxed_in": "r²SCAN+rVV10", "starting_structure": "a calculated one, made by putting other elements into a structure from the Materials Project or the Crystallography Open Database and relaxing it with the learned potential PET-OMat", "slab": {"atoms": 40, "thickness_A": 19.3, "surface_cell": {"a": 4.1, "b": 12.43, "gamma": 90.0}}}, "ground_state": {"method": "r²SCAN+rVV10", "program": "dft", "energy_above_hull_meV_per_atom": 16, "magnetic_order": "none"}, "notes_on_the_results": {"notes": ["As cut, the slab seems to have an electric field inside, from a polar cut or from charge that passes between its sides, and it wasn't relaxed. Another termination of this face needn't have one. Such a field tilts a slab's levels, and makes its energy depend on its thickness. So its figures are unreliable, and none is given as a value."], "on_the_method": {"known_error": "None applies, since it gives no value."}}, "run_times": {"this_property": ["The learned potential PET-OMat, first guess at the structure, which DFT may not use (8 atoms): 8 s on 4 vCPUs (AMD EPYC).", "The learned potential PET-OMat, screening and relaxations of candidate slabs, 4 runs (at most 128 atoms): from 27 s (1 face) to 3.5 min (14 faces) on 16 vCPUs, summing to 5.3 min.", "r²SCAN+rVV10 relaxation in a fixed cell (16 atoms, 16 k-points, cell with vacuum, 5 steps): 25 s on 4 vCPUs (Intel Xeon 6975P-C).", "r²SCAN+rVV10 relaxation in a fixed cell, 6 runs (cell with vacuum): from 43 s (32 atoms, 16 k-points, 5 steps) to 4.0 min (40 atoms, 36 k-points, 6 steps) on 16 vCPUs (AMD EPYC), summing to 11 min.", "r²SCAN+rVV10 single point, 9 runs: from 13 s (16 atoms, 9 k-points, cell with vacuum) to 3.8 min (8 atoms, 1,190 k-points) on 4 vCPUs, summing to 8.3 min.", "r²SCAN+rVV10 single point, 12 runs (cell with vacuum): from 19 s (40 atoms, 3 k-points) to 2.8 min (40 atoms, 70 k-points) on 16 vCPUs (AMD EPYC), summing to 17 min.", "r²SCAN+rVV10 single point with band energies, 2 runs (cell with vacuum): 41 s (32 atoms, 25 k-points, bands at 17 k-points) and 4.1 min (64 atoms, 10 k-points, bands at 18 k-points) on 16 vCPUs (AMD EPYC).", "r²SCAN+rVV10 single point with band energies (8 atoms, 147 k-points, bands at 1 k-point): 10 s on 4 vCPUs (AMD EPYC).", "HSE06 single point with band energies (8 atoms, 147 k-points, bands at 3 k-points): 2.0 min on 16 vCPUs (Intel Xeon).", "HSE06 single point, 4 runs: from 61 s (8 atoms, 147 k-points) to 79 min (40 atoms, 3 k-points, cell with vacuum) on 16 vCPUs, summing to 96 min.", "Together these used 37 vCPU-hours.", "These runs were for 5 cuts of its faces together."]}}